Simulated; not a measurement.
{"formula": "Sr3GaN3", "space_group": "P6_3/m", "property": "spin–orbit splittings at the band edges", "method": {"name": "r²SCAN with spin–orbit coupling", "program": "dft", "known_error": "In our tests on 11 semiconductors with no atom heavier than tellurium, r²SCAN's split-off energies were typically 5% under the measured ones (in Carrier and Wei, arXiv:cond-mat/0403409), while its gaps are usually too narrow, and its spin splittings have had only one test against measurement (Sakano et al., arXiv:1205.3005)."}, "notes": ["The bands, and so the gap, were made self-consistent with spin–orbit coupling, with no atom moved.", "The crystal has an inversion, which with time reversal keeps every level twofold, so no band's spins are split."], "structure": {"cell": {"a": 7.569, "c": 5.408}, "sites": [["Sr", "6h", 0.358, 0.072, 0.25], ["Ga", "2c", "1/3", "2/3", 0.25], ["N", "6h", 0.0956, 0.693, 0.25]], "relaxed_in": "r²SCAN", "starting_structure": "a measured one from the Crystallography Open Database"}, "values": {"r²SCAN_gap_without_the_coupling_eV": 0.89, "r²SCAN_gap_with_the_coupling_eV": 0.89, "valence_top_at": "K", "conduction_bottom_at": "Γ", "valence_spin_splitting_meV": 0, "valence_spin_splitting_coefficient_α_eV_Å": 0, "conduction_spin_splitting_meV": 0, "conduction_spin_splitting_coefficient_α_eV_Å": 0}, "ground_state": {"method": "r²SCAN", "program": "dft", "energy_above_hull_meV_per_atom": 0, "magnetic_order": "none"}, "notes_on_the_results": {"notes": ["Without the coupling, neither edge is a threefold level that lies clear of the other bands, so no split-off energy is given.", "The remaining notes are on the crystal's structure and ground state.", "At its size, the gap in r²SCAN is typically 20 to 40% too narrow, by our tests, and can be under half the real one."]}, "run_times": {"this_property": ["r²SCAN+SOC single point with band energies (14 atoms, 80 k-points, with a search for the band edges): 2.0 min on 16 vCPUs (AMD EPYC)."]}}